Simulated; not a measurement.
{"formula": "K2CAsPO7", "space_group": "P2_1/m", "property": "spin–orbit splittings at the band edges", "method": {"name": "r²SCAN with spin–orbit coupling", "program": "dft", "known_error": "In our tests on 11 semiconductors with no atom heavier than tellurium, r²SCAN's split-off energies were typically 5% under the measured ones (in Carrier and Wei, arXiv:cond-mat/0403409), while its gaps are usually too narrow, and its spin splittings have had only one test against measurement (Sakano et al., arXiv:1205.3005)."}, "notes": ["The bands, and so the gap, were made self-consistent with spin–orbit coupling, with no atom moved.", "The crystal has an inversion, which with time reversal keeps every level twofold, so no band's spins are split.", "Coordinates of k are in the reciprocal axes of the conventional cell.", "The remaining notes are on the crystal's structure and ground state.", "The gap in r²SCAN is typically 20 to 30% too narrow, by our tests."], "caution": "The crystal's structure or ground state is in some doubt; see the notes after the results.", "structure": {"cell": {"a": 6.183, "b": 6.698, "c": 9.809, "beta": 96.39}, "sites": [["K", "4f", 0.2191, 0.0081, 0.2708], ["C", "2e", 0.2464, 0.25, 0.6053], ["As", "2e", 0.3591, 0.25, 0.8709], ["P", "2e", 0.7174, 0.25, 0.096], ["O", "2e", 0.0721, 0.25, 0.661], ["O", "2e", 0.2721, 0.25, 0.4823], ["O", "2e", 0.4337, 0.25, 0.6964], ["O", "2e", 0.65, 0.25, 0.9311], ["O", "2e", 0.9601, 0.25, 0.1182], ["O", "4f", 0.3943, 0.565, 0.8489]], "relaxed_in": "r²SCAN", "starting_structure": "a calculated one from the Materials Project"}, "values": {"r²SCAN_gap_without_the_coupling_eV": 4.82, "r²SCAN_gap_with_the_coupling_eV": 4.8, "valence_top_at": "near k = (0.48, 0.48, −0.04)", "conduction_bottom_at": "near k = (0, 0.46, 0.5)", "valence_spin_splitting_meV": 0, "valence_spin_splitting_coefficient_α_eV_Å": 0, "conduction_spin_splitting_meV": 0, "conduction_spin_splitting_coefficient_α_eV_Å": 0}, "ground_state": {"method": "r²SCAN", "program": "dft", "energy_above_hull_meV_per_atom": 34, "magnetic_order": "none"}, "notes_on_the_results": {"notes": ["Without the coupling, neither edge is a threefold level that lies clear of the other bands, so no split-off energy is given.", "The remaining notes are on the crystal's structure and ground state.", "The crystal's relaxation moved far from the starting structure."]}, "run_times": {"this_property": ["r²SCAN+SOC single point with band energies (24 atoms, 24 k-points, with a search for the band edges over many further k-points): 23 s on 16 vCPUs (Intel Xeon)."]}}